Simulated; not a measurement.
{"formula": "Tl2MnUSe4", "space_group": "P2/m", "property": "magnetic ground state among collinear orders", "method": {"name": "r²SCAN+rVV10", "program": "dft", "known_error": "On compounds of Ce, Yb and the actinides in our tests, it told rightly whether a magnet has a net moment or is an antiferromagnet in 29 of 41, and gave moments to 30 of 43 that have no magnetic order. Its competing phases and elements may have used any of our builds. Put on one zero, their energies agreed within 0.13 meV per atom in nine of ten, but about one magnetic run in fifty ended in another state."}, "notes": ["The moments are spins alone, and a site's is that within a sphere whose radius is about 0.4 of its atom's shortest bond.", "A label such as Se1 counts that element's sites, in the structure's order.", "The values with spin–orbit coupling rest on a further run, with no atom moved and the spins started along c. All the others leave it out. A small change in an actinide's spin doesn't show that the coupling matters little.", "A partly filled 5f shell has several states in r²SCAN, and a calculation can end in one that is up to 0.1 eV per atom above the lowest, with another gap and another ranking of the magnetic orders.", "The moments on uranium are the spins alone, without the orbital moment, which opposes the spin and is usually as large or larger. The real moments on uranium, and their order, may be quite different, or they may vanish.", "Plain r²SCAN's moments in the antiferromagnetic metals that we tested were about right where the measured ones are large, but 1 to 2 μB too high where those are about 2 μB or less. Plain r²SCAN also gives moments, small or large, to many metals that have no magnetic order.", "r²SCAN puts the filled 5f levels of uranium too high and the empty ones too low, which can close a gap.", "Without a U, r²SCAN+rVV10 can turn an insulating sulfide or selenide with moments into a metal, as r²SCAN did GaV₄S₈ in our tests, though most such metals had no gap in HSE06 either."], "caution": "Some of these results are doubtful; see the notes after them.", "structure": {"cell": {"a": 6.816, "b": 4.092, "c": 7.832, "beta": 90.54}, "sites": [["Tl", "1a", 0, 0, 0], ["Tl", "1e", 0.5, 0.5, 0], ["Mn", "1c", 0, 0, 0.5], ["U", "1h", 0.5, 0.5, 0.5], ["Se", "2m", 0.3307, 0, 0.7026], ["Se", "2n", 0.1526, 0.5, 0.3055]], "relaxed_in": "r²SCAN+rVV10", "starting_structure": "a calculated one from the Alexandria database"}, "values": {"magnetic_order": "antiferromagnetic", "kind_of_order_is_decided_in_this_method": false, "net_moment_μB_per_formula_unit": 0.0, "site_moments_μB": {"Mn": [4.41, -4.41], "U": [2.07, -2.07], "Se1": [0.04, -0.04]}, "with_spin_orbit": {"sizes_of_spin_moments_μB": {"Mn": 4.41, "U": 1.89}}, "without_it_on_the_same_k_points": {"sizes_of_spin_moments_μB": {"Mn": 4.41, "U": 2.05}}, "list_of_orders": [{"order": "the ground state's order (spins opposed in none of the Mn–U pairs at 3.98 Å, none of the Mn–Mn pairs at 6.82 Å and all at 7.83 Å)", "energy_meV_per_magnetic_atom": -2.1}, {"order": "parallel spins", "energy_meV_per_magnetic_atom": 0}, {"order": "spins opposed in half of the Mn–U pairs at 3.98 Å, all of the Mn–Mn pairs at 6.82 Å and all at 7.83 Å", "energy_meV_per_magnetic_atom": 3.1}, {"order": "spins opposed in all of the Mn–U pairs at 3.98 Å, none of the Mn–Mn pairs at 6.82 Å and all at 7.83 Å", "energy_meV_per_magnetic_atom": 12.4}, {"order": "Mn opposed to U (spins opposed in all of the Mn–U pairs at 3.98 Å, none of the Mn–Mn pairs at 6.82 Å and none at 7.83 Å)", "energy_meV_per_magnetic_atom": 20}]}, "ground_state": {"method": "r²SCAN+rVV10", "program": "dft", "energy_above_hull_meV_per_atom": 53}, "notes_on_the_results": {"notes": ["By their coarse meshes of k-points, the list's energies can be several meV off.", "The magnetic order is undecided, since the lowest states are too close to rank with confidence. One of them has a net moment of 7.0 μB per formula unit, and the values are for another. Spins are parallel out to 7.02 Å, and opposed in all of the Mn–Mn pairs at 7.83 Å and in all of the U–U pairs at 7.83 Å. The spins form alternating (001) layers, 7.8 Å apart.", "This is the lowest state found from ten collinear starts. The list's distances and energies, per Mn or U atom, are from rougher runs with fewer k-points, on the structure relaxed from parallel spins. With the two compared states relaxed and with the full k-points, this state lies 3.1 meV per Mn or U atom below parallel spins. The list leaves out further states, from +4.8 up."]}}